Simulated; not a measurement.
{"formula": "BiSn4Te3", "space_group": "I4/mmm", "property": "optical response and colour of a metal", "method": {"name": "r²SCAN+rVV10", "program": "dft", "known_error": "In our tests on 21 metals, its reflectance near 633 nm missed the measured one by 4 percentage points in the median, but by 19 to 28 in copper, TiN and AuAl₂, and in an earlier test by 38 in VN."}, "notes": ["The spectrum is that of independent particles, without local fields or spin–orbit coupling. The free electrons' damping isn't calculated, but taken as 0.1 eV. The transitions between bands are smeared by 0.1 eV, and their lifetimes, which would smooth peaks and dips, are left out.", "A reflectance is a flat surface's at normal incidence, and the colour is that of its mirror reflection in daylight. They and ε are means over polarisations. The film is free-standing and has that mean ε, and the sunlight is AM1.5G. The sphere is far smaller than the wavelength, and a value for a range is a mean over photon energy.", "The lowest plasmon is taken as the first energy at which ε₁ rises through zero with an ε₂ under 2, or under 5 if that zero is sharp. The strongest peak of energy loss can lie far higher."], "values": {"unscreened_plasma_energy_of_free_electrons_eV": 4.03, "least_unscreened_plasma_energy_over_polarisations_eV": 3.25, "polarisation_of_plasmon_and_onset": "across c", "lowest_plasmon_eV": 5.56, "interband_onset_eV": null, "reflectance_percent": {"450 nm": 78, "550 nm": 73, "633 nm": 75, "650 nm": 75}, "permittivity_at_633_nm": {"ε1": -24, "ε2": 35}, "interband_ε2": {"0.5 eV": 63, "0.75 eV": 49, "1 eV": 52, "1.25 eV": 78, "1.5 eV": 64, "2 eV": 33, "3 eV": 10, "5 eV": 2.2}, "plasmonic_quality_−ε1/ε2_at_633_nm": 0.68, "colour_CIELAB": {"L*": 89, "a*": 1, "b*": -3, "C*": 3}, "sunlight_absorbed_by_an_opaque_piece_percent": 27, "daylight_through_a_10_nm_film_percent": 12, "width_of_hyperbolic_range_eV": 0.0, "absorption_of_a_small_sphere_in_water_um2_per_um3": {"400 to 700 nm": 7.8, "700 to 1350 nm": 2.2}, "mean_interband_ε2_from_800_to_2500_nm": 62}, "structure": {"cell": {"a": 6.286, "c": 12.69}, "sites": [["Bi", "2a", 0, 0, 0], ["Sn", "4c", 0, 0.5, 0], ["Sn", "4e", 0, 0, 0.2488], ["Te", "2b", 0, 0, 0.5], ["Te", "4d", 0, 0.5, 0.25]], "relaxed_in": "r²SCAN+rVV10", "starting_structure": "a calculated one from the Alexandria database"}, "ground_state": {"method": "r²SCAN+rVV10", "program": "dft", "energy_above_hull_meV_per_atom": 40, "magnetic_order": "none"}, "notes_on_the_results": {"notes": ["The free electrons' plasma energy is 4.03 eV (4.4 across c and 3.3 along c). The plasmon is given for light polarised across c, where the crystal conducts best. That polarisation's ε₁ first rises through zero at 0.46 eV, but with an ε₂ of 87 that is too damped to count as a plasmon. The lowest zero that is sharp, or has little loss, is the plasmon at 5.56 eV. By axis, the lowest plasmons are: 5.56 eV (a zero at 0.46 eV is too damped) across c and none under 8 eV (a zero at 0.37 eV is too damped) along c.", "Up to 8 eV, the mean ε₂ of the transitions between bands has local peaks of 68 at 0.6 eV, 78 at 1.3 eV and 5.8 at 6.4 eV. For light polarised across c, the ε₂ of the transitions between bands is already over 1 at 0.3 eV, the lowest energy that is looked at, so no onset is given. A clear window, in which it stays under 1 just above the plasmon, is looked for only where the plasmon lies under 5 eV.", "At 633 nm, depending on the polarisation, it reflects 75% across c and 77% along c, a contrast of 2 points.", "Between 0.5 and 5 eV, a small sphere of it in water absorbs with its most prominent peak at 4.72 eV, where its cross-section for each volume is 241 μm² per μm³ and ε is −3.4 + 1.9i. The sphere's plasmon needs ε₁ near −3.5 and a small ε₂.", "From 0.54 eV to 0.75 eV, ε₁ is negative for one polarisation and positive for another, and that is the widest of several such stretches. But to count as hyperbolic it has to be larger in size than ε₂ in both, and no such range is 0.05 eV wide. Within that stretch it comes nearest at 0.64 eV, where ε is −11 + 78i across c and 34 + 40i along c.", "The remaining notes are on the crystal's structure and ground state.", "The crystal's relaxation began in space group Pmmn with 16 atoms in the primitive cell, and ended within 0.03 Å of the higher symmetry of space group I4/mmm."]}, "run_times": {"this_property": ["r²SCAN+rVV10 single point with independent-particle optics (8 atoms, 245 k-points, 128 bands, k·p interpolation between the k-points): 2.9 min on 4 vCPUs (Intel Xeon)."]}}